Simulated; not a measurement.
{"material": "amorphous SiO₂/largely crystalline HfO₂ with an oxide layer of 50% Hg and 50% Ta", "family": "dipole layers between amorphous silica and largely crystalline hafnia", "design": {"dopant": "Hg", "codopant": "Ta", "share": 50}, "added_cations_1e14_per_cm2": {"Hg": 3.63, "Ta": 3.63}, "method": "Learned potentials made this structure. NEP89 quenched the two films, and PET-MAD relaxed them, and then, with every mass set to 25 u, melted the middle of the stack at 5000 K, held it at 3200 K for 4.5 ps, cooled it to 1400 K in 9 ps and then to 100 K, and relaxed it. r²SCAN at 500 eV (PAW, Γ point, dipole correction) then relaxed it for up to 12 steps, towards 0.12 eV/Å. Atoms tagged 0 stayed where the potentials put them, and those tagged 2 moved as one body. The undoped stacks' and crystalline oxides' values were calculated beforehand in the DFT code, with the same PAW files. A threshold shift is the vacuum step of a blank, which is the same stack with a layer of HfO₂, less this stack's.", "check_against_measurements": "This method missed its check: for six elements, differences between mean shifts were 0.32 V off, where 0.25 was allowed and predicting no change gives 0.44. That supports a large change's direction, and not its size. The other quantities are unchecked. No measured shift was compared for Hg.", "limits": "There is no silicon channel, gate metal or fixed charge, and the layer was put at the interface by hand. The potentials have no explicit long-range electrostatics. PET-MAD's energies favour large dipoles more than r²SCAN's do, so it probably exaggerates differences between layers. The slab's free faces can set its gap. The melt's height is fixed by an assumed volume for each oxide, which the added thickness mostly repeats.", "note": "This is one small glass. Its step scatters from glass to glass by 0.6 to 1.2 V, depending on the layer, so only the mean of many is a prediction. A state's shares are as the DFT code divides it among the atoms, and another division would give other shares.", "zero_of_the_shifts": "The blank only adds HfO₂ to HfO₂, which should shift nothing, yet its vacuum step lies 0.26 ± 0.05 V from that of the stack with no layer, for an unknown cause. So the zero of these shifts is unsure by about that much, and those from the blank were mostly more negative than the measured ones.", "r2SCAN": {"vacuum_step_hafnia_less_silica_eV": -0.654, "slab_gap_eV": 2.285, "highest_filled_state_shares": {"O": 0.79, "Si": 0.0, "Hf": 0.03, "Hg": 0.17, "Ta": 0.01}, "lowest_empty_state_shares": {"O": 0.49, "Si": 0.01, "Hf": 0.06, "Hg": 0.42, "Ta": 0.02}, "threshold_shift_V": -0.314, "largest_force_left_eV_per_angstrom": 1.351, "dopants": {"Hg": {"effective_coordination_number": 3.95, "oxygen_bond_angstrom": 2.238, "share_of_its_oxygens_on_Si": 0.14, "share_of_its_oxygens_on_Hf": 0.79}, "Ta": {"effective_coordination_number": 5.28, "oxygen_bond_angstrom": 1.964, "share_of_its_oxygens_on_Si": 0.05, "share_of_its_oxygens_on_Hf": 0.79}}, "Si_O_Si_bridges": 46, "oxygens_on_one_Si": 4, "O_O_bonds": 0}, "structure_from_the_learned_potentials": {"cell_angstrom": [10.5, 10.5, 30.0], "elements": "O O O Si O O Si O O Si Si Si O O Si Si O Si O Si O Si Si Si O O Si O Si O O O Si Si O O Si O O Si O O Si O O O O O O O O O O Si O Si Si O O Si O O O O O O O O Si O O O O Hf Hf O O O O O O O O Hf Hf O O Hf O O O Hf O O O O Hf Hf O O O O Hf O Hf O O O Hf O Hf Hf O O O O O Hf Hf Hf O O O Hf Hf O O Hf O Hf O O O Hf O Hf O O O O Hf O Hf O Hg Hg O O O Hg O O O O O Ta O O Ta Ta Hg O Ta O O O", "tags": "0110111100111100010000100000110111010111101111010000110011100111100010102121122122212112121111111122221112222122121112211221221112222211211222111111111111111111111111", "positions_angstrom": [[9.99, 1.163, 5.651], [6.841, 1.279, 11.112], [2.683, 0.433, 12.007], [6.334, 0.602, 7.441], [10.176, 8.235, 9.599], [7.776, 5.256, 12.849], [8.757, 4.068, 13.404], [0.489, 9.449, 11.615], [8.33, 4.993, 8.144], [7.31, 4.896, 9.408], [0.197, 1.931, 9.632], [4.373, 8.625, 10.171], [8.255, 9.557, 10.9], [0.78, 3.004, 10.734], [10.016, 8.405, 8.032], [2.273, 7.023, 7.261], [2.165, 5.665, 6.363], [7.763, 6.556, 11.888], [5.89, 4.426, 8.727], [10.462, 2.546, 6.44], [2.137, 4.033, 8.432], [7.879, 7.685, 6.218], [3.619, 4.272, 12.133], [8.198, 4.75, 6.527], [9.816, 9.944, 7.531], [5.176, 10.099, 6.889], [4.969, 8.501, 7.111], [7.59, 0.715, 6.422], [8.068, 2.316, 11.134], [7.363, 6.206, 10.331], [8.616, 7.689, 7.655], [5.38, 3.729, 15.123], [0.837, 4.34, 11.681], [9.64, 8.704, 11.044], [2.608, 6.528, 8.786], [7.755, 3.693, 10.374], [9.007, 10.452, 6.206], [2.105, 4.483, 12.682], [3.542, 4.581, 10.527], [6.907, 10.327, 10.412], [3.886, 2.73, 12.493], [3.49, 7.952, 6.666], [4.932, 6.99, 12.645], [9.151, 7.41, 11.912], [9.249, 1.596, 10.279], [4.761, 0.784, 13.843], [8.546, 9.016, 5.454], [10.14, 4.509, 12.696], [6.987, 0.029, 8.806], [0.841, 7.789, 7.31], [8.214, 6.169, 5.684], [1.482, 3.083, 6.08], [4.205, 7.431, 11.252], [3.396, 1.305, 13.178], [6.249, 7.796, 6.373], [5.566, 3.624, 7.328], [2.352, 5.16, 9.589], [6.51, 7.392, 12.448], [1.187, 0.664, 9.758], [2.477, 4.132, 6.848], [10.492, 2.224, 8.023], [8.359, 2.654, 12.686], [5.505, 9.622, 10.788], [2.877, 9.263, 10.069], [4.655, 5.366, 12.741], [5.664, 2.043, 7.641], [4.088, 3.887, 6.7], [4.992, 8.235, 8.7], [1.801, 10.179, 10.896], [6.736, 4.058, 6.28], [1.045, 5.469, 10.518], [9.41, 3.754, 6.097], [3.55, 0.45, 22.532], [9.185, 0.491, 20.442], [2.138, 5.706, 23.017], [10.168, 5.76, 20.454], [7.606, 9.179, 20.817], [8.759, 2.208, 24.497], [8.76, 9.204, 24.498], [2.372, 2.163, 20.907], [1.023, 0.457, 22.732], [6.274, 3.958, 22.732], [0.701, 9.208, 24.544], [6.373, 2.227, 19.252], [10.054, 0.456, 24.124], [7.873, 0.362, 18.892], [7.827, 7.564, 18.837], [2.139, 9.206, 23.017], [10.272, 7.786, 18.513], [8.76, 5.708, 24.499], [4.878, 9.131, 20.644], [9.197, 4.013, 20.428], [7.652, 2.12, 20.901], [4.077, 1.116, 16.524], [2.525, 3.849, 18.912], [5.384, 0.4, 19.143], [3.7, 7.4, 20.393], [5.583, 1.829, 15.469], [8.802, 7.451, 22.54], [3.509, 9.204, 24.49], [8.802, 0.452, 22.541], [0.7, 2.207, 24.545], [9.217, 7.505, 20.383], [9.11, 1.863, 16.746], [8.96, 3.968, 17.067], [6.275, 0.459, 22.732], [3.549, 3.954, 22.534], [1.021, 3.956, 22.729], [4.802, 7.456, 24.119], [7.092, 0.364, 15.174], [7.39, 9.208, 23.025], [2.137, 2.208, 23.016], [5.358, 7.46, 18.906], [5.948, 2.207, 24.545], [7.648, 5.674, 20.819], [4.867, 2.262, 20.666], [7.907, 3.684, 18.905], [4.802, 0.456, 24.117], [10.054, 3.956, 24.123], [1.226, 2.25, 19.135], [10.236, 2.293, 20.657], [1.024, 7.456, 22.731], [6.275, 7.458, 22.734], [3.781, 4.032, 20.419], [4.802, 3.956, 24.118], [5.949, 5.706, 24.546], [9.034, 9.193, 16.601], [1.212, 9.286, 18.958], [2.369, 9.268, 20.824], [7.389, 2.208, 23.024], [3.507, 2.205, 24.487], [3.509, 5.708, 24.489], [0.702, 5.705, 24.544], [10.054, 7.456, 24.123], [2.473, 5.728, 20.956], [6.431, 5.692, 19.208], [3.551, 7.452, 22.532], [2.276, 1.309, 14.39], [9.907, 5.877, 16.674], [8.799, 3.955, 22.541], [7.389, 5.707, 23.026], [5.949, 9.209, 24.545], [3.785, 0.468, 20.444], [4.929, 5.736, 20.637], [2.743, 4.922, 16.029], [5.939, 9.069, 14.788], [2.565, 0.566, 18.844], [5.35, 4.0, 18.893], [10.241, 9.208, 20.648], [1.313, 5.772, 18.43], [1.558, 9.728, 16.869], [8.7, 3.973, 14.985], [1.385, 2.235, 17.024], [7.552, 5.546, 17.405], [4.543, 7.68, 14.042], [6.318, 9.172, 19.233], [6.612, 1.909, 17.201], [10.361, 3.845, 18.553], [8.708, 7.283, 17.04], [2.257, 0.838, 16.28], [6.328, 5.524, 15.245], [6.5, 9.446, 17.354], [8.056, 0.328, 16.885], [2.493, 7.627, 18.807], [0.029, 0.511, 18.916], [7.501, 7.253, 15.51]]}, "structure_after_r2SCAN": {"cell_angstrom": [10.5, 10.5, 30.0], "elements": "O O O Si O O Si O O Si Si Si O O Si Si O Si O Si O Si Si Si O O Si O Si O O O Si Si O O Si O O Si O O Si O O O O O O O O O O Si O Si Si O O Si O O O O O O O O Si O O O O Hf Hf O O O O O O O O Hf Hf O O Hf O O O Hf O O O O Hf Hf O O O O Hf O Hf O O O Hf O Hf Hf O O O O O Hf Hf Hf O O O Hf Hf O O Hf O Hf O O O Hf O Hf O O O O Hf O Hf O Hg Hg O O O Hg O O O O O Ta O O Ta Ta Hg O Ta O O O", "tags": "0110111100111100010000100000110111010111101111010000110011100111100010102121122122212112121111111122221112222122121112211221221112222211211222111111111111111111111111", "positions_angstrom": [[9.99, 1.163, 5.651], [6.806, 1.274, 11.072], [2.8, 0.464, 11.799], [6.334, 0.602, 7.441], [10.168, 8.244, 9.603], [7.772, 5.252, 12.689], [8.724, 4.053, 13.232], [0.506, 9.48, 11.6], [8.33, 4.993, 8.144], [7.31, 4.896, 9.408], [0.19, 1.889, 9.6], [4.364, 8.62, 10.148], [8.24, 9.559, 10.917], [0.789, 2.943, 10.708], [10.016, 8.405, 8.032], [2.273, 7.023, 7.261], [2.165, 5.665, 6.363], [7.764, 6.608, 11.8], [5.89, 4.426, 8.727], [10.462, 2.546, 6.44], [2.137, 4.033, 8.432], [7.879, 7.685, 6.218], [3.661, 4.274, 12.086], [8.198, 4.75, 6.527], [9.816, 9.944, 7.531], [5.176, 10.099, 6.889], [4.969, 8.501, 7.111], [7.59, 0.715, 6.422], [8.049, 2.285, 11.057], [7.344, 6.254, 10.266], [8.616, 7.689, 7.655], [5.323, 3.951, 14.993], [0.867, 4.26, 11.653], [9.646, 8.736, 11.041], [2.608, 6.528, 8.786], [7.775, 3.7, 10.369], [9.007, 10.452, 6.206], [2.144, 4.325, 12.655], [3.576, 4.624, 10.503], [6.889, 10.306, 10.398], [4.065, 2.74, 12.391], [3.49, 7.952, 6.666], [4.922, 7.021, 12.618], [9.168, 7.417, 11.896], [9.236, 1.564, 10.239], [4.976, 0.774, 13.603], [8.546, 9.016, 5.454], [10.173, 4.455, 12.683], [6.987, 0.029, 8.806], [0.841, 7.789, 7.31], [8.214, 6.169, 5.684], [1.482, 3.083, 6.08], [4.192, 7.417, 11.228], [3.572, 1.263, 12.96], [6.249, 7.796, 6.373], [5.566, 3.624, 7.328], [2.356, 5.161, 9.574], [6.507, 7.398, 12.411], [1.174, 0.619, 9.68], [2.477, 4.132, 6.848], [10.492, 2.224, 8.023], [8.327, 2.603, 12.63], [5.484, 9.613, 10.792], [2.851, 9.203, 9.998], [4.63, 5.398, 12.758], [5.664, 2.043, 7.641], [4.088, 3.887, 6.7], [4.992, 8.235, 8.7], [1.81, 10.156, 10.812], [6.736, 4.058, 6.28], [1.073, 5.43, 10.548], [9.41, 3.754, 6.097], [3.812, 0.593, 22.105], [9.446, 0.597, 20.058], [2.4, 5.85, 22.59], [10.438, 5.899, 20.128], [7.878, 9.335, 20.384], [9.021, 2.351, 24.069], [9.023, 9.347, 24.071], [2.667, 2.398, 20.383], [1.285, 0.6, 22.304], [6.536, 4.101, 22.305], [0.963, 9.351, 24.116], [6.686, 2.345, 18.852], [10.317, 0.599, 23.697], [8.126, 0.469, 18.475], [8.075, 7.703, 18.424], [2.401, 9.349, 22.59], [10.52, 7.885, 18.117], [9.022, 5.851, 24.072], [5.178, 9.292, 20.244], [9.456, 4.144, 20.08], [7.942, 2.262, 20.466], [4.411, 1.424, 16.205], [2.96, 4.009, 18.26], [5.644, 0.557, 18.724], [4.015, 7.546, 19.996], [5.918, 1.936, 15.044], [9.064, 7.594, 22.112], [3.771, 9.347, 24.063], [9.065, 0.595, 22.114], [0.962, 2.35, 24.118], [9.451, 7.618, 20.026], [9.459, 1.998, 16.416], [9.226, 4.093, 16.722], [6.537, 0.602, 22.304], [3.811, 4.097, 22.107], [1.283, 4.1, 22.302], [5.064, 7.6, 23.692], [7.392, 0.505, 14.776], [7.652, 9.351, 22.597], [2.399, 2.351, 22.589], [5.61, 7.615, 18.517], [6.21, 2.35, 24.118], [7.94, 5.829, 20.385], [5.178, 2.413, 20.263], [8.223, 3.804, 18.486], [5.064, 0.599, 23.69], [10.317, 4.099, 23.696], [1.414, 2.323, 18.71], [10.498, 2.409, 20.24], [1.286, 7.599, 22.304], [6.538, 7.601, 22.306], [4.089, 4.172, 20.029], [5.064, 4.099, 23.691], [6.211, 5.849, 24.119], [9.333, 9.342, 16.208], [1.467, 9.369, 18.567], [2.673, 9.424, 20.358], [7.651, 2.351, 22.596], [3.769, 2.348, 24.06], [3.771, 5.851, 24.061], [0.964, 5.848, 24.116], [10.316, 7.599, 23.696], [2.774, 5.804, 20.449], [6.72, 5.893, 18.826], [3.813, 7.595, 22.105], [2.49, 1.23, 14.194], [10.121, 5.98, 16.249], [9.062, 4.098, 22.114], [7.652, 5.85, 22.598], [6.211, 9.352, 24.118], [4.06, 0.628, 20.015], [5.24, 5.865, 20.264], [3.85, 3.962, 16.403], [6.039, 9.162, 14.661], [2.85, 0.725, 18.35], [5.657, 4.155, 18.475], [10.512, 9.309, 20.255], [1.507, 5.91, 18.238], [1.892, 9.696, 16.533], [8.509, 3.984, 14.81], [1.523, 2.196, 16.611], [7.789, 5.686, 17.008], [4.573, 7.733, 14.018], [6.586, 9.347, 18.834], [6.912, 2.033, 16.776], [10.723, 4.039, 18.206], [8.995, 7.448, 16.641], [2.604, 0.847, 16.078], [6.5, 5.726, 15.022], [6.749, 9.579, 16.916], [8.37, 0.49, 16.464], [2.739, 7.681, 18.432], [0.315, 0.613, 18.53], [7.715, 7.45, 15.184]]}, "run_times": ["melt and quench of 2 cells with the learned potential PET-MAD, 64 runs (166 atoms): 2,967 to 5,848 s each on 4 vCPUs (AMD EPYC, Intel Xeon).", "r²SCAN relaxation, 120 runs (166 atoms): 178 to 1,209 s each on 16 vCPUs (AMD EPYC, Intel Xeon).", "HSE06 single point, 3 runs (166 atoms): 631 to 930 s each on 16 vCPUs (AMD EPYC, Intel Xeon)."]}